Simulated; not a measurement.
{"formula": "V3FeCo4", "space_group": "Amm2", "property": "Bader charges", "method": {"name": "r²SCAN, with Bader's analysis of the density", "program": "our DFT code", "known_error": "In our tests on over 100 crystals, our DFT code's and VASP's mean charges of an element differed by 0.01 e in the median, and by about 0.3 e at most, in perchlorates, where our DFT code's match a calculation with all the electrons."}, "notes": ["Sites are numbered by element in the order of the structure's list, and are given only where an element's atoms differ by 0.05 e or more.", "A Bader charge is not an oxidation state: in a salt it's usually smaller, and in an alloy it also counts how the atoms share the space.", "Our own script averages the atoms' charges, and gives any maximum of the density on a bond between two like atoms of a non-metal or metalloid to those atoms.", "Electrons between the atoms, as in an electride, count as an atom's unless the density has a maximum there.", "The remaining notes are on the crystal's structure and ground state.", "r²SCAN puts the magnetic metals Cr, Fe and Co too low in energy beside many of their compounds, so one that has been made can seem unstable, most of all where that element is among its competing phases.", "r²SCAN can give a metal moments that are too large, or that the real one lacks, and can choose the wrong order."], "caution": "The crystal's structure or ground state is in some doubt; see the notes after the results.", "values": {"mean_charges_e": {"V": 0.98, "Fe": -0.62, "Co": -0.58}, "charges_of_unlike_sites_e": {"V1": 0.94, "V2": 1.0, "Co1": -0.27, "Co2": -0.79, "Co3": -0.63}, "mean_basin_volumes_Å3": {"V": 9.6, "Fe": 13.0, "Co": 12.8}}, "structure": {"cell": {"a": 3.97, "b": 7.575, "c": 6.199}, "sites": [["V", "2a", 0, 0, 0], ["V", "4e", 0.5, 0.222, 0.4989], ["Fe", "2b", 0.5, 0, 0.7847], ["Co", "2a", 0, 0, 0.5011], ["Co", "2b", 0.5, 0, 0.2175], ["Co", "4d", 0, 0.2486, 0.2502]], "relaxed_in": "r²SCAN", "starting_structure": "a calculated one from the Alexandria database"}, "ground_state": {"method": "r²SCAN", "program": "our DFT code", "energy_above_hull_meV_per_atom": 153, "magnetic_order": "ferrimagnetic"}, "notes_on_the_results": {"notes": ["The remaining notes are on the crystal's structure and ground state.", "The crystal's relaxation moved far from the starting structure.", "The crystal's relaxation began in space group Pmn2_1 with 16 atoms in the primitive cell, and ended within 0.03 Å of the higher symmetry of space group Amm2.", "Against the structure on which the magnetic orders were first compared, the lowest one's relaxation strains the crystal by up to 2.4% and shifts atoms by up to 0.05 Å."]}, "run_times": {"this_property": ["Our DFT code, r²SCAN single point with Bader charges (16 atoms, 480 k-points, spin-polarised): 3.6 min on 16 vCPUs (Intel Xeon)."]}}